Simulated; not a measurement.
{"formula": "Ca2Ag3", "space_group": "Cmce", "property": "electric field gradients and quadrupole couplings", "method": {"name": "r²SCAN", "program": "dft", "known_error": "In our tests on 74 crystals, 83 quadrupole couplings of various elements lay typically 10% from the measured ones, and within 25% four times in five, though small ones can be far off."}, "notes": ["The gradients are for atoms at rest. Vzz is the tensor's principal value of largest size. A coupling is the size of eQVzz/h, for the isotope's tabulated quadrupole moment Q (Stone, IAEA, INDC(NDS)-0833, 2021). A site's number counts its element's sites in the structure's order."], "caution": "Some of these results are doubtful; see the notes after them.", "values": {"sites": {"Ca": {"Vzz_1e21_V_per_m2": -1.21, "asymmetry": 0.43, "Vzz_axis": "at 28° to its shortest bond (to Ag)", "isotope": "43Ca", "quadrupole_coupling_size_MHz": 1.2, "highest_NQR_line_MHz": 0.251}, "Ag1": {"Vzz_1e21_V_per_m2": -8.22, "asymmetry": 0.9}, "Ag2": {"Vzz_1e21_V_per_m2": 9.42, "asymmetry": 0.93}}}, "structure": {"cell": {"a": 5.772, "b": 9.988, "c": 8.508}, "sites": [["Ca", "8f", 0, 0.159, 0.4035], ["Ag", "4a", 0, 0, 0], ["Ag", "8e", 0.25, 0.4005, 0.25]], "relaxed_in": "r²SCAN", "starting_structure": "a calculated one from the Alexandria database"}, "ground_state": {"method": "r²SCAN", "program": "dft", "energy_above_hull_meV_per_atom": 30, "magnetic_order": "none"}, "notes_on_the_results": {"notes": ["At Ag1 and Ag2, a coarser mesh of k-points may change the gradient by up to a quarter, or by 0.04 × 10²¹ V/m² where it is small.", "Where the asymmetry is near 1, Vzz's sign and axis say little."]}, "run_times": {"this_property": ["r²SCAN single point with electric field gradients, 2 runs (10 atoms): 14 s (768 k-points) and 36 s (1,764 k-points) on 16 vCPUs."]}}